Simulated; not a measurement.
{"formula": "Rb2Cu(SO4)2·6H2O", "space_group": "P2_1/c", "property": "magnetic ground state among collinear orders", "method": {"name": "r²SCAN", "program": "dft", "known_error": "On insulators without a U in our tests, it told rightly whether a magnet has a net moment or is an antiferromagnet in 124 of 135, missed measured ordered moments by 0.4 μB on average, and gave an order to 9 of 22 that really have none. Its competing phases and elements may have used any of our builds. Put on one zero, their energies agreed within 0.13 meV per atom in nine of ten, but about one magnetic run in fifty ended in another state."}, "notes": ["The moments are spins alone, and a site's is that within a sphere whose radius is about 0.4 of its atom's shortest bond.", "This is the lowest state found from seven collinear starts."], "caution": "Some of these results are doubtful; see the notes after them.", "values": {"magnetic_order": "ferromagnetic", "kind_of_order_is_decided_in_this_method": false, "net_moment_μB_per_formula_unit": 1.0, "magnetisation_T": 0.034, "site_moments_μB": {"Cu": 0.75}}, "structure": {"cell": {"a": 6.213, "b": 12.296, "c": 9.231, "beta": 105.08}, "sites": [["Rb", "4e", 0.3484, 0.1509, 0.6178], ["Cu", "2a", 0, 0, 0], ["H", "4e", 0.009, 0.6921, 0.6719], ["H", "4e", 0.0765, 0.6016, 0.793], ["H", "4e", 0.0821, 0.1235, 0.2303], ["H", "4e", 0.3101, 0.6398, 0.5338], ["H", "4e", 0.3137, 0.0909, 0.1972], ["H", "4e", 0.3266, 0.5597, 0.4035], ["S", "4e", 0.274, 0.6377, 0.1117], ["O", "4e", 0.0262, 0.1177, 0.8046], ["O", "4e", 0.0548, 0.6681, 0.1366], ["O", "4e", 0.1576, 0.1117, 0.1503], ["O", "4e", 0.2432, 0.5728, 0.9736], ["O", "4e", 0.287, 0.5634, 0.5003], ["O", "4e", 0.4015, 0.5712, 0.241], ["O", "4e", 0.4042, 0.7373, 0.1022]], "relaxed_in": "r²SCAN", "starting_structure": "a calculated one from the Materials Project"}, "ground_state": {"method": "r²SCAN", "program": "dft", "energy_above_hull_meV_per_atom": 0}, "notes_on_the_results": {"notes": ["The lowest orders that were compared lie within 1 meV per magnetic atom of each other, so in this method the crystal would order only below about 10 K, if at all, unless other pairs of spins couple more strongly.", "The magnetic order is undecided, since the lowest states are too close to rank with confidence. One of them has opposed spins and no net moment, and the values are for another.", "Without a U, the gap in r²SCAN of a compound with moments on an open d shell can be several times too narrow."]}}